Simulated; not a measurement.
{"material": "amorphous Si₅₀N₃₉H₁₁ at 2.552 g/cm³", "family": "covalent amorphous films", "design": {"base": "Si", "second": "N", "second_percent": 39, "third": "H", "third_percent": 11, "fourth": null, "fourth_percent": 0, "packing": 94}, "nominal_atomic_percent": {"H": 11.0, "N": 39.0, "Si": 50.0}, "method": "One cell of this glass, which learned potentials quenched from the melt and DFT then relaxed. One cell's values scatter about the glass's. Springs hindered gas molecules from forming while it was hot, and where there is Si they also hinder any O from bonding to C or H. The density is an input. So fast a quench leaves far more dangling bonds than a real film has, and the composition may really crystallise or unmix. VASP then calculated the cells in r²SCAN+rVV10 at one k-point, without spin. A learned potential proposes how the ions follow a strain or a field, and directions in which it slides are pinned. That can leave one cell's modulus a fifth too high. The moduli are Voigt's averages, an upper bound. Neighbours are counted within 0.4 Å of the sum of their covalent radii but not across four-membered rings, and their means are over the atoms other than hydrogen. The mean bond length averages each kind of bond's median, and leaves out bonds to hydrogen. The formation energy is from the elements' crystals and molecules, with no correction. The electrons' responses are plain r²SCAN's. The spectrum is of independent electrons on a finer mesh, with the empty bands raised by HSE06's shift. The index is at 633 nm, from ε∞ in a finite field, with that spectrum's dispersion.", "check_against_measurements": {"summary": "Against measurements on deposited films, at their measured densities, this method's mean error, and its root-mean-square error in a change, were: Young's modulus 15% high and 31% (9 cases, and 4 with no value); index 31% high and 76% (10 cases, and 7 with no value); dielectric constant κ 4% low and 23% (13 cases, and 1 with no value). Over amorphous materials of all sorts, they were 1% high and 2% for 50 bond lengths, and 1% high and 13% for 53 coordination numbers. The index did no better than predicting no change. No formation energy or thermal conductivity was compared.", "properties": {"Young's modulus": {"bar": "missed, with an error in a change of 31%, against a bar of 22% and 143% for predicting no change", "least_change_taken_as_resolved": "37%"}, "dielectric constant κ": {"bar": "missed, with an error in a change of 23%, against a bar of 15% and 40% for predicting no change", "least_change_taken_as_resolved": "27%"}, "mean bond length": {"bar": "missed, with an error in a change of 2.7% among films, against a bar of 2% and 22% for predicting no change", "least_change_taken_as_resolved": "4%"}, "mean coordination number": {"bar": "missed, with an error in a change of 13% (15% among films), against a bar of 10% and 69% for predicting no change", "least_change_taken_as_resolved": "17%"}}, "failed": {"refractive index": "an error in a change of 76%, against a bar of 3.5% and 18% for predicting no change"}}, "atoms_in_the_cell": {"H": 12, "N": 42, "Si": 54}, "density_g_per_cm3": 2.552, "youngs_modulus_gpa": 174.857, "mean_coordination": 3.531, "mean_bond_length_angstrom": 1.9, "formation_energy_ev_per_atom": -0.649, "pressure_gpa": -2.44, "bulk_modulus_gpa": 113.963, "shear_modulus_gpa": 70.264, "hse06_gap_between_levels_at_gamma_ev": 0.369, "failures": ["It gave no response to a field. Its gap in r²SCAN is under 0.25 eV, which is too narrow for a finite field."], "structure_from_the_learned_potential": {"cubic_cell_side_angstrom": 11.127, "positions_angstrom": {"H": [[1.562, 1.34, 4.087], [2.485, 10.836, 3.316], [3.608, 1.188, 3.422], [7.416, 7.007, 6.478], [9.079, 5.936, 0.282], [9.748, 3.603, 10.316], [0.734, 6.991, 10.759], [3.076, 8.07, 8.836], [3.352, 0.582, 5.7], [3.715, 5.669, 6.349], [3.428, 11.12, 8.811], [5.186, 7.995, 9.177]], "N": [[2.456, 10.057, 2.662], [1.979, 7.447, 2.153], [2.533, 10.653, 8.665], [1.546, 5.168, 3.915], [2.755, 0.736, 0.429], [5.254, 1.975, 0.806], [3.302, 6.266, 10.909], [9.647, 0.708, 2.439], [4.633, 1.483, 9.349], [2.996, 9.078, 0.091], [4.397, 5.543, 3.878], [7.139, 8.497, 8.116], [0.638, 2.459, 0.973], [3.265, 3.429, 8.083], [3.184, 3.227, 5.177], [10.097, 8.083, 7.083], [9.187, 8.333, 4.397], [10.484, 6.44, 2.472], [1.345, 1.87, 9.491], [3.27, 3.401, 2.437], [11.038, 11.067, 8.09], [10.972, 3.142, 4.873], [5.189, 4.83, 1.21], [9.167, 9.656, 9.266], [8.625, 10.265, 6.575], [5.094, 10.471, 1.404], [0.91, 8.296, 4.716], [1.266, 4.802, 9.469], [6.793, 11.103, 10.301], [0.702, 8.769, 9.339], [5.412, 4.387, 9.488], [8.662, 9.925, 0.837], [11.068, 10.987, 11.058], [1.203, 4.63, 6.71], [10.849, 9.213, 2.317], [1.314, 5.017, 1.161], [10.269, 5.912, 5.322], [7.311, 8.207, 10.831], [4.801, 7.609, 1.869], [1.509, 1.772, 6.743], [3.157, 3.412, 10.865], [10.647, 0.41, 5.313]], "Si": [[1.389, 0.767, 8.138], [5.89, 0.339, 8.853], [3.3, 7.584, 0.972], [4.393, 4.888, 10.837], [5.512, 9.195, 7.937], [1.042, 6.044, 2.5], [5.959, 9.923, 4.539], [0.41, 4.749, 5.167], [3.098, 4.372, 3.873], [8.278, 9.809, 4.902], [6.878, 5.628, 6.454], [5.035, 3.231, 1.965], [3.956, 1.77, 10.891], [2.028, 3.487, 1.261], [3.902, 1.62, 4.801], [8.301, 1.701, 1.748], [0.678, 1.653, 5.212], [6.924, 2.93, 3.316], [6.897, 5.183, 8.823], [10.065, 3.152, 0.835], [9.658, 7.961, 2.728], [7.946, 9.811, 10.434], [9.229, 2.902, 5.063], [2.385, 9.155, 9.556], [8.738, 9.021, 7.719], [1.283, 8.822, 2.974], [9.858, 0.334, 6.885], [4.411, 8.603, 5.878], [0.467, 7.761, 7.928], [6.716, 7.442, 9.45], [7.805, 8.472, 1.39], [2.344, 3.31, 6.674], [1.592, 5.826, 10.796], [7.536, 5.267, 3.016], [1.101, 1.144, 11.071], [3.336, 10.409, 1.174], [6.304, 0.569, 0.808], [0.35, 5.346, 8.087], [8.656, 5.142, 5.017], [10.77, 10.138, 9.516], [9.225, 4.264, 8.758], [5.343, 6.04, 2.473], [4.909, 3.01, 8.462], [5.726, 9.082, 2.29], [6.579, 1.883, 7.193], [2.159, 3.366, 9.39], [1.959, 8.515, 6.089], [6.132, 1.285, 4.947], [8.83, 2.408, 7.343], [4.779, 6.232, 5.472], [9.41, 5.317, 1.607], [10.148, 10.513, 1.412], [9.318, 0.648, 4.141], [10.396, 7.657, 5.398]]}}, "structure_relaxed_by_dft": {"cubic_cell_side_angstrom": 11.127, "positions_angstrom": {"H": [[1.494, 1.309, 4.081], [2.585, 10.785, 3.367], [3.487, 1.143, 3.473], [7.335, 7.068, 6.422], [9.187, 5.888, 0.179], [9.95, 3.424, 10.478], [0.707, 6.992, 10.756], [3.141, 8.151, 8.823], [3.365, 0.61, 5.784], [3.724, 5.548, 6.349], [3.364, 0.127, 8.924], [5.183, 7.997, 9.18]], "N": [[2.492, 10.044, 2.672], [1.981, 7.446, 2.134], [2.511, 10.726, 8.73], [1.546, 5.123, 3.889], [2.776, 0.738, 0.441], [5.282, 1.977, 0.819], [3.292, 6.265, 10.901], [9.614, 0.706, 2.484], [4.641, 1.464, 9.373], [3.023, 9.098, 0.098], [4.4, 5.518, 3.855], [7.179, 8.467, 8.143], [0.681, 2.434, 1.038], [3.237, 3.377, 8.074], [3.197, 3.188, 5.173], [10.148, 8.129, 7.062], [9.198, 8.326, 4.391], [10.503, 6.45, 2.438], [1.327, 1.876, 9.513], [3.314, 3.381, 2.438], [10.975, 11.117, 8.12], [10.888, 3.143, 4.827], [5.194, 4.827, 1.183], [9.188, 9.611, 9.289], [8.579, 10.243, 6.594], [5.132, 10.469, 1.429], [0.907, 8.323, 4.675], [1.267, 4.809, 9.446], [6.795, 11.08, 10.307], [0.732, 8.789, 9.321], [5.402, 4.366, 9.449], [8.656, 9.933, 0.852], [11.067, 10.994, 11.074], [1.175, 4.604, 6.681], [10.863, 9.223, 2.3], [1.334, 5.002, 1.149], [10.301, 5.959, 5.3], [7.312, 8.194, 10.858], [4.804, 7.596, 1.85], [1.436, 1.785, 6.73], [3.169, 3.417, 10.863], [10.543, 0.431, 5.336]], "Si": [[1.344, 0.789, 8.134], [5.883, 0.311, 8.865], [3.3, 7.59, 0.963], [4.388, 4.884, 10.819], [5.556, 9.13, 7.909], [1.059, 6.037, 2.486], [5.884, 9.777, 4.587], [0.385, 4.733, 5.134], [3.108, 4.339, 3.873], [8.232, 9.742, 4.914], [6.852, 5.654, 6.412], [5.094, 3.241, 1.994], [3.972, 1.78, 10.913], [2.057, 3.475, 1.283], [3.934, 1.579, 4.812], [8.331, 1.754, 1.769], [0.595, 1.652, 5.192], [7.015, 3.019, 3.391], [6.861, 5.187, 8.766], [10.127, 3.151, 0.855], [9.683, 7.975, 2.722], [7.958, 9.798, 10.442], [9.098, 2.958, 4.995], [2.406, 9.201, 9.566], [8.778, 8.998, 7.728], [1.295, 8.825, 2.978], [9.785, 0.363, 6.908], [4.388, 8.478, 5.902], [0.559, 7.803, 7.861], [6.731, 7.436, 9.472], [7.817, 8.467, 1.417], [2.322, 3.292, 6.652], [1.581, 5.826, 10.783], [7.56, 5.425, 2.978], [1.114, 1.143, 11.095], [3.368, 10.418, 1.197], [6.337, 0.572, 0.827], [0.355, 5.367, 8.05], [8.678, 5.232, 5.017], [10.781, 10.132, 9.529], [9.167, 4.295, 8.649], [5.357, 6.033, 2.45], [4.884, 2.97, 8.432], [5.727, 9.051, 2.32], [6.503, 1.799, 7.112], [2.141, 3.36, 9.396], [1.928, 8.82, 6.072], [6.193, 1.174, 4.839], [8.712, 2.452, 7.271], [4.749, 6.169, 5.464], [9.41, 5.349, 1.57], [10.144, 10.53, 1.432], [9.198, 0.607, 4.173], [10.456, 7.706, 5.373]]}}, "run_times": ["melt and quenches on learned NEPs in LAMMPS, and an anneal on PET-MAD-S 1.6, 6 runs (108 atoms): 4,968 to 5,400 s each on 4 vCPUs (AMD EPYC).", "r²SCAN+rVV10 relaxation in VASP, 6 runs (108 atoms): 261 to 1,610 s each on 16 vCPUs (AMD EPYC, Intel Xeon).", "r²SCAN response to a field in VASP, 3 runs (108 atoms): 1,334 to 2,226 s each on 16 vCPUs (AMD EPYC).", "r²SCAN response to a field in VASP (again, by damped steps, as the Born charges had missed their sum rule) (108 atoms): 6,407 s on 16 vCPUs (AMD EPYC).", "r²SCAN+rVV10 force constants in VASP, 3 runs (108 atoms): 439 to 738 s each on 16 vCPUs (AMD EPYC).", "r²SCAN+rVV10 elastic constants in VASP, 6 runs (108 atoms): 670 to 1,349 s each on 16 vCPUs (AMD EPYC).", "HSE06 levels in VASP, 4 runs (108 atoms): 96 to 148 s each on 16 vCPUs (AMD EPYC).", "r²SCAN optical spectrum in VASP, 4 runs (108 atoms): 345 to 515 s each on 16 vCPUs (AMD EPYC, Intel Xeon).", "r²SCAN response to a field in VASP, with no result: 110 s on 16 vCPUs (Intel Xeon)."]}